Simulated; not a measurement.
{"formula": "OsSe2", "space_group": "C2/m", "property": "refractive index and optical absorption", "method": {"name": "r²SCAN+rVV10 by independent particles, moved to HSE06's gap, without excitons, local fields, phonons or spin–orbit coupling", "program": "dft", "known_error": "In our tests on 54 crystals with direct gaps over 1.2 eV, it missed the refractive index measured below the gap by 3% on average, while Abbe numbers were about a quarter too high, and absorption near the edge was often only half the measured."}, "notes": ["Local fields would lower the index and the absorption most for light polarised perpendicular to its layers. In our tests on four layered semiconductors, that index less the one within the layers was 0.2 to 0.6 too high, so a large birefringence may be half the real one, and a small one many times too small or of the wrong sign. If p, d or f levels of Os form a band edge, spin–orbit coupling mixes them, which can brighten a weak or forbidden transition, though not one that parity forbids, and can shrink the spread between polarisations.", "The onsets share the error of HSE06's gap. In our tests on 13 compounds of Ru, Rh or Os without moments, to which it gave under 2.3 eV, HSE06's gap was always wider than the measured one, by 0.35 eV on average.", "Coordinates of k are in the reciprocal axes of the conventional cell.", "The remaining notes are on the crystal's structure and ground state.", "With spin–orbit coupling a gap in r²SCAN+rVV10 is usually too narrow, so it needn't be nearer the real one than the gap without."], "caution": "Some of these results are doubtful; see the notes after them.", "values": {"refractive_index_at_long_wavelengths": 3.66, "electronic_permittivity": 13.4, "refractive_index_at_589_nm": 4.27, "refractive_index_at_589_nm_by_polarisation": {"nearly perpendicular to the bc plane": 3.28, "along b": 4.56, "at 5° from c": 4.83}, "birefringence_at_long_wavelengths": 0.759, "birefringence_at_589_nm": 1.551, "abbe_number": null, "onset_of_direct_absorption_at_1_per_μm_eV": 1.31, "onset_above_band_gap_eV": 0.17, "onset_of_direct_absorption_at_10_per_μm_eV": 1.72, "direct_absorption_at_589_nm_per_μm": 26, "efficiency_of_an_ideal_solar_cell_0.5_μm_thick_by_direct_absorption_percent": 27.2}, "structure": {"cell": {"a": 12.427, "b": 3.634, "c": 5.712, "beta": 102.47}, "sites": [["Os", "4i", 0.2479, 0, 0.3019], ["Se", "4i", 0.1489, 0, 0.8581], ["Se", "4i", 0.3867, 0, 0.662]], "relaxed_in": "r²SCAN+rVV10", "starting_structure": "a calculated one from the Alexandria database"}, "ground_state": {"method": "r²SCAN+rVV10", "program": "dft", "energy_above_hull_meV_per_atom": 66, "magnetic_order": "none"}, "notes_on_the_results": {"notes": ["Every transition is moved up by 0.40 eV, which makes the least direct gap 1.27 eV, as in HSE06. The band gap in HSE06 is 1.15 eV, and without phonons nothing is absorbed between the two.", "The transition across r²SCAN+rVV10's least direct gap, at a point near k = (0.3, 0, −0.2), is weak: its Kane energy 2|p|²/m is 0.45 eV, as a mean over polarisations. The first transition at that point whose mean Kane energy is 1 eV or more lies 1.20 eV higher.", "Some polarisation reaches 1 per μm at 1.27 eV, and at 1.56 eV all of them do, a spread of 0.29 eV. The first polarisation lies at 29° from a and the last along b, 90° apart.", "Up to 8 eV, the mean ε₂, smoothed by 0.1 eV, has peaks of 11 at 2.7 eV, 14 at 4.4 eV and 9.5 at 6.5 eV.", "Light of 589 nm lies above the direct gap, so the index there is the real part of a complex one, which we haven't tested and which can change fast with the wavelength. The mean index doesn't rise from 656 nm to 486, where it is 4.23 and 3.84, so it has no Abbe number.", "Sunlight (AM1.5G) offers 42.6 mA/cm² above the band gap of 1.15 eV, of which a film 500 nm thick on a mirror, with no reflection at its front, absorbs 34.8 by direct transitions. With only the radiative loss of a perfect absorber with that gap, a film's efficiency would be 27.2%.", "Spin–orbit coupling, which is left out, narrows the least direct gap by 0.12 eV, and may move the onsets by as much.", "The remaining notes are on the crystal's structure and ground state.", "The crystal lies 66 meV per atom above another structure of this formula, a measured one (COD 9012407) in space group Pa-3.", "At its size, the gap in r²SCAN+rVV10 is typically 20 to 40% too narrow, by our tests, and can be under half the real one."]}, "run_times": {"this_property": ["HSE06 single point with band energies (6 atoms, 135 k-points, bands at 11 k-points): 29 s on 16 vCPUs (Intel Xeon).", "HSE06 single point (6 atoms, 135 k-points): 13 s on 16 vCPUs (Intel Xeon).", "r²SCAN+rVV10 single point with independent-particle optics (6 atoms, 240 k-points, 120-point k-mesh for the optics, 83 bands, k·p interpolation between the k-points): 59 s on 4 vCPUs (Intel Xeon).", "r²SCAN+rVV10 single point with independent-particle optics (6 atoms, 240 k-points, 1 k-point for the optics, 20 empty bands): 31 s on 4 vCPUs (Intel Xeon).", "Together these used 17 vCPU-minutes."]}}